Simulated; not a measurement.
{"reaction": "MoCl5(OSiMe3) → MoCl5 + OSiMe3", "what": "Loss of OSiMe3 from pentachloro(trimethylsiloxo)molybdenum as a radical, in the gas", "ligands": {"OSiMe3": "trimethylsiloxo"}, "about": "Each species is calculated as one uncharged molecule in vacuum, in its lowest form found, whatever its form in a real solid, liquid or vapour. Molecules are chosen to fill series, and some have never been made.", "series": ["Loss of X from MoCl5X as a radical, in the gas"], "method": {"program": "The DFT code, in Gaussian basis sets, with all electrons and scalar relativity (X2C).", "structures": "Shapes, conformers and spins were searched with the learned potential OrbMol-v2. The lowest few of each spin were then relaxed in PBE0-D3(BJ), which also gave the harmonic vibrations. That used x2c-TZVPPall on C and H, and the energies' basis on other atoms.", "energies": "Single points on those structures, each with a search for lower electronic states, in x2c-TZVPPall (quadruple zeta from K on) with added diffuse functions, and with no counterpoise correction. Open shells are unrestricted, and so is a singlet where that lowers it. Each species has the spin that is lowest in ωB97M-V, which is the main method. ωB97M(2) is a double hybrid. Its second-order term can fail badly for a partly filled d shell, above all in the first row.", "CCSD(T)": "On restricted Hartree–Fock orbitals, in x2c-TZVPPall, plus MP2's change on going to x2c-QZVPPall with added diffuse functions. Hf to Hg instead have cc-pwCVTZ-PP and cc-pwCVQZ-PP, with core potentials. The valence is correlated, with any shells just under it, and the rest is frozen. It isn't extrapolated to a complete basis.", "thermal_terms": "An ideal gas at 1 bar, of rigid rotors with PBE0-D3(BJ)'s unscaled harmonic vibrations. The entropy of modes under about 100 cm⁻¹ is damped by Grimme's formula. Only one conformer counts, so entropies and free energies of floppy molecules are rough. All the methods share these terms, and the spin–orbit shift.", "charges_and_bond_orders": "Intrinsic charges and spin populations come from the DFT code's own form of intrinsic atomic orbitals, and bond orders are Wiberg–Mayer indices in similar orbitals.", "spin_orbit_coupling": "Its shift is that of self-consistent two-component PBE0, in a triple-zeta basis with spin–orbit core potentials on heavy atoms. A light degenerate radical has its first-order lowering instead, and a free F, Cl or Br atom has its hydride's shift plus that lowering (an atom's from the DFT code's built-in PBE atom)."}, "check_against_measurements": "This reaction counts as unchecked, as the check had too few cases like it. On 30 measured transition metals' bond enthalpies (nearly all to F, Cl or methyl, and none of them to Zr or Hf), ωB97M-V is off by a mean of 18 kJ/mol (4.8%), and passes the marks that were set beforehand.", "check_of_the_search": "Of 139 random reactions that were searched again, with 2.5 times the effort and other random starts, 0 of 263 species and 2 of 32 saddles came out over 4 kJ/mol lower. The largest fall in a barrier was 41 kJ/mol (13%). The reaction enthalpies moved by a mean of 0.1 kJ/mol (0.04%). That leaves out 1 whose repeat hadn't ended.", "doubts": ["Some of these results are doubtful; see the notes after them."], "products_less_reactants": {"enthalpy_at_298_K_kJ_per_mol": {"ωB97M-V": 220.9, "PBE0-D3(BJ)": 240.2, "r²SCAN-D4": 266.6, "ωB97M(2)": 266.7, "CCSD(T)": 256.3}, "agreement": "The 5 values agree on its sign. They span 46 kJ/mol, or 21% of ωB97M-V's.", "its_parts_kJ_per_mol": {"ωB97M-V electronic energy": 230.7, "spin–orbit shift": -2.5, "PBE0-D3(BJ) zero-point energy": -7.8, "heating to 298 K": 0.5}, "PBE0-D3(BJ)_entropy_at_298_K_J_per_mol_K": 185, "ωB97M-V_Gibbs_energy_at_1_bar_kJ_per_mol": {"298 K": 166, "500 K": 126, "700 K": 86}, "D3(BJ)_dispersion's_part_of_PBE0's_value_kJ_per_mol": 26.7}, "the_broken_bond_in_PBE0-D3(BJ)": {"ligand": "OSiMe3", "distances_Å": {"Mo–O": 1.787}, "bond_order": 1.2, "relaxed_force_constant_N_per_m": 469, "ligand's_intrinsic_charge_e": -0.02, "ligand's_Bader_charge_e": -0.25, "electronic_energy_to_part_the_unrelaxed_fragments_kJ_per_mol": 370, "their_relaxation_afterwards_kJ_per_mol": {"the rest": -112, "the ligand": -7}}, "ceilings_on_the_rate": {"method": "A rough ceiling, as no path was searched: the equilibrium constant, times the rate at which the two products would rejoin if every collision of hard spheres 5 Å across did so, and at most kT/h. A barrier to rejoining, a change of spin or the need to line up makes the real rate lower, perhaps by powers of ten. It's the forward rate alone, in the high-pressure limit, so a small molecule at a reactor's pressure can be far slower, and a surface far faster. The rates aren't checked against measurements, and an error of 10 kJ/mol changes one 8-fold at 300 °C. The methods share their entropies, whose error can be tenfold too, and isn't in the spread.", "200 °C": {"log10_of_the_rate_per_s": {"ωB97M-V": -4.8, "PBE0-D3(BJ)": -6.9, "r²SCAN-D4": -9.8, "ωB97M(2)": -9.9, "CCSD(T)": -8.7}, "spread_across_methods_in_powers_of_ten": 5.1, "in_ωB97M-V": {"set_by": "the products' parting", "ΔH_kJ_per_mol": 220, "log10_of_the_prefactor_of_exp(−ΔH/RT)_per_s": 19.4}}, "300 °C": {"log10_of_the_rate_per_s": {"ωB97M-V": -0.5, "PBE0-D3(BJ)": -2.3, "r²SCAN-D4": -4.7, "ωB97M(2)": -4.7, "CCSD(T)": -3.7}, "spread_across_methods_in_powers_of_ten": 4.2, "in_ωB97M-V": {"set_by": "the products' parting", "ΔH_kJ_per_mol": 219, "log10_of_the_prefactor_of_exp(−ΔH/RT)_per_s": 19.4}}, "400 °C": {"log10_of_the_rate_per_s": {"ωB97M-V": 2.5, "PBE0-D3(BJ)": 1.0, "r²SCAN-D4": -1.0, "ωB97M(2)": -1.0, "CCSD(T)": -0.2}, "spread_across_methods_in_powers_of_ten": 3.6, "in_ωB97M-V": {"set_by": "the products' parting", "ΔH_kJ_per_mol": 217, "log10_of_the_prefactor_of_exp(−ΔH/RT)_per_s": 19.4}}}, "species": [{"species": "MoCl5(OSiMe3)", "name": "pentachloro(trimethylsiloxo)molybdenum", "formula": "C3H9Cl5MoOSi", "spin": "singlet", "starts_relaxed": {"by the learned potential": 32, "by DFT, until clearly higher": 3}, "in_PBE0-D3(BJ)": {"bonds_to_the_centre": [{"ligand": "Cl", "count": 1, "distances_Å": {"Mo–Cl": 2.328}, "bond_order": 0.81, "relaxed_force_constant_N_per_m": 154, "ligand's_intrinsic_charge_e": -0.31}, {"ligand": "Cl", "count": 3, "distances_Å": {"Mo–Cl": 2.296}, "bond_order": 0.9, "relaxed_force_constant_N_per_m": 197, "ligand's_intrinsic_charge_e": -0.28}, {"ligand": "Cl", "count": 1, "distances_Å": {"Mo–Cl": 2.285}, "bond_order": 0.89, "relaxed_force_constant_N_per_m": 197, "ligand's_intrinsic_charge_e": -0.26}, {"ligand": "OSiMe3", "count": 1, "distances_Å": {"Mo–O": 1.787}, "bond_order": 1.2, "relaxed_force_constant_N_per_m": 469, "ligand's_intrinsic_charge_e": -0.02}], "angles_degrees": {"Cl–Mo–Cl": [86, 89, 91, 178], "Cl–Mo–O": [88, 91, 95, 174]}, "centre's_charge_e": {"intrinsic": 1.43, "Bader": 2.48}, "dipole_moment_D": 5.61, "highest_filled_level_eV": -8.52, "orbital_gap_eV": 3.23, "zero_point_energy_kJ_per_mol": 320.9, "entropy_at_298_K_J_per_mol_K": 583, "strongest_harmonic_infrared_bands_[cm⁻¹,km/mol]": [[376, 382], [850, 605], [872, 158], [923, 510], [1277, 97]], "atoms_Å": "Mo 0.000 0.000 0.000; Cl -0.731 -2.017 -0.904; Cl -2.116 0.784 -0.423; Cl 0.637 2.015 0.870; Cl -0.706 -0.652 2.091; Cl 0.643 0.729 -2.085; C 4.279 -1.090 1.040; Si 2.827 -1.956 0.276; C 3.085 -2.407 -1.503; C 2.162 -3.340 1.314; O 1.587 -0.780 0.257; H 4.046 -0.756 2.052; H 5.135 -1.768 1.094; H 4.572 -0.221 0.449; H 3.376 -1.534 -2.090; H 2.170 -2.819 -1.931; H 3.875 -3.158 -1.590; H 1.254 -3.752 0.870; H 2.902 -4.140 1.394; H 1.923 -2.992 2.321"}}, {"species": "MoCl5", "name": "molybdenum pentachloride", "formula": "Cl5Mo", "spin": "doublet", "⟨S²⟩_in_ωB97M-V": 0.757, "starts_relaxed": {"by the learned potential": 16, "by DFT, until clearly higher": 6}, "in_PBE0-D3(BJ)": {"bonds_to_the_centre": [{"ligand": "Cl", "count": 2, "distances_Å": {"Mo–Cl": 2.229}, "bond_order": 1.02, "relaxed_force_constant_N_per_m": 234, "ligand's_intrinsic_charge_e": -0.21}, {"ligand": "Cl", "count": 2, "distances_Å": {"Mo–Cl": 2.291}, "bond_order": 0.89, "relaxed_force_constant_N_per_m": 210, "ligand's_intrinsic_charge_e": -0.31}, {"ligand": "Cl", "count": 1, "distances_Å": {"Mo–Cl": 2.205}, "bond_order": 1.07, "relaxed_force_constant_N_per_m": 226, "ligand's_intrinsic_charge_e": -0.17}], "angles_degrees": {"Cl–Mo–Cl": [89, 93, 119, 121, 174]}, "centre's_charge_e": {"intrinsic": 1.2, "Bader": 2.09}, "centre's_intrinsic_spin_population": 0.89, "dipole_moment_D": 0.82, "highest_filled_level_eV": -7.73, "orbital_gap_eV": 2.44, "zero_point_energy_kJ_per_mol": 17.7, "entropy_at_298_K_J_per_mol_K": 401, "strongest_harmonic_infrared_bands_[cm⁻¹,km/mol]": [[151, 13], [180, 4], [396, 198], [429, 148], [452, 115]], "atoms_Å": "Mo 0.000 0.000 0.000; Cl -1.721 0.029 -1.417; Cl -1.262 -1.284 1.418; Cl 0.102 1.559 1.590; Cl 1.571 -1.539 -0.168; Cl 1.106 1.438 -1.401"}}, {"species": "OSiMe3", "name": "trimethylsiloxyl radical", "formula": "C3H9OSi", "smiles": "C[Si](C)(C)[O]", "spin": "doublet", "⟨S²⟩_in_ωB97M-V": 0.754}], "notes_on_the_results": {"doubts": ["ωB97M-V's reaction energy is 35 kJ/mol below CCSD(T)'s 266 (both electronic), so the main value is unsure."]}, "run_times": ["search over shapes, conformers and spins, with the learned potential OrbMol-v2, 3 runs (6 to 20 atoms): 21 to 91 s each on 4 vCPUs (AMD EPYC, Intel Xeon).", "PBE0-D3(BJ) relaxations and vibrations, in the DFT code (20 atoms): 562 s on 16 vCPUs (AMD EPYC).", "single points in four functionals, with PBE0's charges and bond orders, in the DFT code (20 atoms): 189 s on 16 vCPUs (AMD EPYC).", "PBE0-D3(BJ) relaxations and vibrations, in the DFT code, 2 runs (6 to 14 atoms): 65 to 1,957 s each on 4 vCPUs (AMD EPYC).", "single points in four functionals, with PBE0's charges and bond orders, in the DFT code, 2 runs (6 to 14 atoms): 90 to 144 s each on 4 vCPUs (AMD EPYC).", "PBE0 single points without and with spin–orbit coupling, in the DFT code (20 atoms): 38 s on 8 vCPUs (AMD EPYC).", "CCSD(T) in a triple-zeta basis, and MP2 in a quadruple-zeta one, in the DFT code (20 atoms): 43 s on one H200.", "PBE0 single points without and with spin–orbit coupling, in the DFT code, 2 runs (6 to 14 atoms): 49 to 94 s each on 4 vCPUs (AMD EPYC).", "CCSD(T) in a triple-zeta basis, and MP2 in a quadruple-zeta one, in the DFT code, 2 runs (6 to 14 atoms): 172 to 484 s each on 16 vCPUs (AMD EPYC).", "PBE0-D3(BJ) single points of the two unrelaxed fragments, in the DFT code (6 atoms): 24 s on 8 vCPUs (AMD EPYC)."]}